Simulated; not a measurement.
{"material": "amorphous SiO₂/largely crystalline HfO₂ with an oxide layer of 75% Nb and 25% Lu", "family": "dipole layers between amorphous silica and largely crystalline hafnia", "design": {"dopant": "Lu", "codopant": "Nb", "share": 75}, "added_cations_1e14_per_cm2": {"Lu": 1.81, "Nb": 5.44}, "method": "Learned potentials made this structure. NEP89 quenched the two films, and PET-MAD relaxed them, and then, with every mass set to 25 u, melted the middle of the stack at 5000 K, held it at 3200 K for 4.5 ps, cooled it to 1400 K in 9 ps and then to 100 K, and relaxed it. r²SCAN at 500 eV (PAW, Γ point, dipole correction) then relaxed it for up to 12 steps, towards 0.12 eV/Å. Atoms tagged 0 stayed where the potentials put them, and those tagged 2 moved as one body. The undoped stacks' and crystalline oxides' values were calculated beforehand in the DFT code, with the same PAW files. A threshold shift is the vacuum step of a blank, which is the same stack with a layer of HfO₂, less this stack's.", "check_against_measurements": "This method missed its check: for six elements, differences between mean shifts were 0.32 V off, where 0.25 was allowed and predicting no change gives 0.44. That supports a large change's direction, and not its size. The other quantities are unchecked. No measured shift was compared for Lu. No measured shift was compared for Nb.", "limits": "There is no silicon channel, gate metal or fixed charge, and the layer was put at the interface by hand. The potentials have no explicit long-range electrostatics. PET-MAD's energies favour large dipoles more than r²SCAN's do, so it probably exaggerates differences between layers. The slab's free faces can set its gap. The melt's height is fixed by an assumed volume for each oxide, which the added thickness mostly repeats.", "note": "This is one small glass. Its step scatters from glass to glass by 0.6 to 1.2 V, depending on the layer, so only the mean of many is a prediction. A state's shares are as the DFT code divides it among the atoms, and another division would give other shares.", "zero_of_the_shifts": "The blank only adds HfO₂ to HfO₂, which should shift nothing, yet its vacuum step lies 0.26 ± 0.05 V from that of the stack with no layer, for an unknown cause. So the zero of these shifts is unsure by about that much, and those from the blank were mostly more negative than the measured ones. This layer's mean shift is negative from the blank and positive from the stack with no layer, so the calculation doesn't show which way it moves a threshold.", "threshold_shift_of_all_cells_V": {"mean": -0.07, "standard_error": 0.066, "cells": 128, "mean_from_the_stack_with_no_layer": 0.194}, "r2SCAN": {"vacuum_step_hafnia_less_silica_eV": -2.309, "slab_gap_eV": 3.446, "highest_filled_state_shares": {"O": 0.95, "Si": 0.02, "Hf": 0.01, "Nb": 0.01, "Lu": 0.01}, "lowest_empty_state_shares": {"O": 0.34, "Si": 0.0, "Hf": 0.05, "Nb": 0.6, "Lu": 0.0}, "threshold_shift_V": 0.665, "largest_force_left_eV_per_angstrom": 0.091, "dopants": {"Lu": {"effective_coordination_number": 6.11, "oxygen_bond_angstrom": 2.272, "share_of_its_oxygens_on_Si": 0.29, "share_of_its_oxygens_on_Hf": 0.57}, "Nb": {"effective_coordination_number": 4.27, "oxygen_bond_angstrom": 1.884, "share_of_its_oxygens_on_Si": 0.16, "share_of_its_oxygens_on_Hf": 0.64}}, "Si_O_Si_bridges": 47, "oxygens_on_one_Si": 4, "O_O_bonds": 0}, "structure_from_the_learned_potentials": {"cell_angstrom": [10.5, 10.5, 30.0], "elements": "O Si Si O O Si Si O O Si O O Si O O O O O Si O O O O O O O O O Si O O Si O O O Si Si O O O Si O O O Si O O Si O O Si Si Si O Si O O O O Si O O Si Si Si O Si Si O O O O O O Hf O Hf Hf O O O O Hf Hf O Hf O O O O O O Hf Hf O O Hf Hf O O Hf O O Hf Hf O O O O Hf Hf O O Hf O O Hf O O O O O Hf O O Hf O Hf O Hf O O O O Hf O O O Hf O O O O Hf O O O O Nb Nb Nb O O Nb O Nb O O O O O Lu O O Nb Lu O O O O", "tags": "01110100000101101000111101010101000000001111011110100011100101011101100111221122212122111222121122112212222111121121112212121211122222121122112111111111111111111111111111", "positions_angstrom": [[0.079, 10.281, 7.845], [7.573, 2.826, 11.967], [7.465, 5.679, 10.52], [1.149, 3.697, 10.011], [1.404, 2.57, 7.642], [6.628, 3.274, 9.242], [5.028, 10.358, 7.21], [2.867, 2.865, 5.531], [10.083, 4.404, 7.865], [9.795, 4.608, 6.254], [2.537, 8.238, 8.614], [7.674, 2.619, 10.28], [1.362, 2.436, 6.02], [0.411, 7.848, 10.381], [4.376, 0.55, 11.001], [9.0, 10.304, 5.686], [8.709, 6.548, 9.938], [5.268, 10.115, 8.789], [1.043, 3.939, 8.441], [8.203, 4.44, 5.902], [8.832, 9.032, 9.226], [6.23, 6.499, 11.203], [0.803, 2.202, 12.049], [2.179, 9.421, 11.081], [4.459, 1.349, 6.906], [7.116, 2.191, 16.497], [0.972, 0.906, 5.63], [4.571, 8.256, 10.461], [0.024, 10.211, 6.208], [1.873, 2.398, 18.394], [4.045, 9.175, 6.677], [4.674, 2.147, 11.098], [6.815, 3.069, 7.686], [0.403, 8.743, 5.687], [2.076, 5.134, 8.047], [9.358, 0.05, 8.898], [3.682, 5.298, 8.268], [0.218, 3.483, 5.493], [10.279, 6.094, 5.804], [7.656, 1.917, 5.567], [4.53, 6.648, 10.909], [1.54, 7.672, 12.972], [7.791, 4.63, 11.776], [3.287, 2.881, 11.516], [0.621, 7.326, 6.427], [4.273, 5.476, 9.77], [1.705, 4.836, 12.3], [5.176, 9.768, 10.386], [6.441, 9.66, 11.446], [2.228, 7.192, 6.216], [1.442, 9.266, 12.537], [4.264, 2.882, 6.378], [7.805, 0.562, 6.432], [8.265, 0.832, 7.977], [10.141, 1.084, 11.75], [5.171, 2.696, 9.662], [6.852, 4.878, 9.29], [6.435, 10.212, 6.427], [4.238, 3.925, 7.635], [2.458, 6.276, 12.667], [4.31, 6.599, 7.515], [2.649, 6.821, 10.912], [3.308, 7.849, 7.225], [1.747, 3.415, 11.5], [1.998, 8.11, 10.137], [9.968, 0.82, 10.15], [7.058, 3.302, 6.115], [9.722, 7.669, 9.32], [4.171, 6.206, 12.497], [5.545, 3.432, 5.498], [0.199, 7.421, 8.011], [4.555, 1.543, 15.448], [4.34, 0.387, 20.897], [2.852, 7.229, 16.974], [4.187, 3.817, 22.981], [0.305, 3.82, 24.456], [5.315, 9.16, 20.363], [9.216, 6.146, 16.367], [5.603, 5.572, 22.498], [3.073, 5.567, 22.693], [2.747, 0.316, 24.504], [5.892, 4.404, 15.34], [6.851, 2.066, 24.082], [0.65, 5.55, 20.35], [8.324, 5.567, 22.693], [6.852, 9.066, 24.082], [2.167, 0.01, 16.641], [1.56, 0.218, 20.069], [4.488, 5.698, 18.811], [7.996, 7.315, 24.505], [5.556, 3.82, 24.453], [5.6, 2.07, 22.496], [5.626, 1.891, 20.289], [1.602, 9.064, 24.083], [9.817, 3.883, 20.771], [8.393, 5.326, 14.791], [1.602, 5.566, 24.084], [4.188, 7.317, 22.982], [7.413, 9.733, 17.22], [9.863, 2.608, 15.625], [1.602, 2.066, 24.081], [0.306, 0.32, 24.455], [7.417, 5.236, 19.792], [9.439, 3.817, 22.981], [9.438, 7.318, 22.982], [0.305, 7.321, 24.458], [0.351, 2.071, 22.498], [7.559, 3.203, 13.655], [9.626, 0.428, 20.827], [8.398, 7.2, 19.321], [5.653, 5.741, 20.443], [3.074, 9.066, 22.693], [0.033, 10.13, 12.443], [5.237, 2.985, 16.49], [7.997, 0.316, 24.504], [1.85, 3.731, 20.598], [0.699, 1.991, 20.278], [4.642, 3.832, 20.757], [2.746, 7.314, 24.506], [3.073, 2.069, 22.692], [6.61, 0.054, 19.855], [8.324, 9.068, 22.693], [0.806, 1.652, 16.807], [2.748, 3.816, 24.507], [9.795, 7.218, 20.923], [9.437, 0.318, 22.98], [9.911, 2.147, 18.632], [8.675, 3.838, 19.045], [2.007, 5.462, 18.767], [4.187, 0.318, 22.98], [5.555, 0.321, 24.454], [0.353, 5.571, 22.499], [8.324, 2.068, 22.692], [5.555, 7.32, 24.457], [0.361, 9.214, 20.415], [0.352, 9.07, 22.497], [4.81, 2.54, 18.529], [8.417, 4.352, 17.136], [6.852, 5.566, 24.083], [5.602, 9.07, 22.498], [4.236, 7.271, 20.856], [1.669, 7.62, 19.948], [7.998, 3.816, 24.506], [3.186, 3.808, 19.025], [9.838, 5.703, 18.819], [5.909, 2.479, 12.114], [4.188, 8.784, 18.743], [9.859, 0.217, 16.811], [3.206, 7.224, 18.858], [2.389, 5.588, 16.133], [3.024, 0.5, 15.1], [7.868, 7.034, 17.479], [1.918, 1.991, 15.126], [6.368, 9.341, 13.368], [8.742, 1.668, 12.28], [8.192, 3.327, 15.42], [6.694, 7.622, 20.283], [0.61, 5.339, 16.274], [3.396, 4.115, 16.831], [2.645, 5.889, 14.366], [7.421, 2.42, 19.626], [6.542, 5.448, 13.586], [9.541, 8.011, 15.613], [4.83, 9.826, 14.122], [8.641, 9.599, 15.93], [8.42, 0.453, 18.803], [9.417, 8.978, 19.038], [2.259, 10.064, 13.666], [6.627, 7.596, 13.8], [7.802, 10.19, 14.332]]}, "structure_after_r2SCAN": {"cell_angstrom": [10.5, 10.5, 30.0], "elements": "O Si Si O O Si Si O O Si O O Si O O O O O Si O O O O O O O O O Si O O Si O O O Si Si O O O Si O O O Si O O Si O O Si Si Si O Si O O O O Si O O Si Si Si O Si Si O O O O O O Hf O Hf Hf O O O O Hf Hf O Hf O O O O O O Hf Hf O O Hf Hf O O Hf O O Hf Hf O O O O Hf Hf O O Hf O O Hf O O O O O Hf O O Hf O Hf O Hf O O O O Hf O O O Hf O O O O Hf O O O O Nb Nb Nb O O Nb O Nb O O O O O Lu O O Nb Lu O O O O", "tags": "01110100000101101000111101010101000000001111011110100011100101011101100111221122212122111222121122112212222111121121112212121211122222121122112111111111111111111111111111", "positions_angstrom": [[0.079, 10.281, 7.845], [7.555, 2.937, 11.951], [7.429, 5.752, 10.437], [1.164, 3.749, 10.021], [1.404, 2.57, 7.642], [6.604, 3.338, 9.224], [5.028, 10.358, 7.21], [2.867, 2.865, 5.531], [10.083, 4.404, 7.865], [9.795, 4.608, 6.254], [2.537, 8.238, 8.614], [7.661, 2.724, 10.268], [1.362, 2.436, 6.02], [0.399, 7.895, 10.372], [4.309, 0.633, 10.969], [9.0, 10.304, 5.686], [8.715, 6.558, 9.888], [5.268, 10.115, 8.789], [1.043, 3.939, 8.441], [8.203, 4.44, 5.902], [8.823, 9.044, 9.234], [6.224, 6.624, 11.117], [0.806, 2.278, 12.039], [2.141, 9.514, 11.074], [4.459, 1.349, 6.906], [7.193, 2.678, 16.533], [0.972, 0.906, 5.63], [4.531, 8.355, 10.498], [0.024, 10.211, 6.208], [1.937, 3.052, 18.245], [4.045, 9.175, 6.677], [4.662, 2.215, 11.11], [6.815, 3.069, 7.686], [0.403, 8.743, 5.687], [2.076, 5.134, 8.047], [9.358, 0.05, 8.898], [3.682, 5.298, 8.268], [0.218, 3.483, 5.493], [10.279, 6.094, 5.804], [7.656, 1.917, 5.567], [4.507, 6.738, 10.872], [1.526, 7.798, 12.954], [7.705, 4.736, 11.721], [3.299, 2.972, 11.564], [0.621, 7.326, 6.427], [4.238, 5.528, 9.779], [1.722, 4.931, 12.319], [5.137, 9.857, 10.38], [6.418, 9.825, 11.413], [2.228, 7.192, 6.216], [1.424, 9.4, 12.552], [4.264, 2.882, 6.378], [7.805, 0.562, 6.432], [8.265, 0.832, 7.977], [10.128, 1.182, 11.726], [5.155, 2.774, 9.681], [6.791, 4.951, 9.223], [6.435, 10.212, 6.427], [4.238, 3.925, 7.635], [2.459, 6.398, 12.636], [4.31, 6.599, 7.515], [2.644, 6.909, 10.923], [3.308, 7.849, 7.225], [1.754, 3.502, 11.52], [1.978, 8.191, 10.137], [9.95, 0.862, 10.137], [7.058, 3.302, 6.115], [9.726, 7.689, 9.302], [4.2, 6.294, 12.466], [5.545, 3.432, 5.498], [0.199, 7.421, 8.011], [4.549, 1.957, 15.366], [4.411, 1.103, 20.735], [2.925, 7.852, 16.773], [4.259, 4.559, 22.801], [0.377, 4.561, 24.275], [5.362, 9.886, 20.156], [9.209, 6.686, 16.095], [5.674, 6.314, 22.318], [3.144, 6.308, 22.513], [2.818, 1.057, 24.323], [5.972, 4.776, 15.224], [6.922, 2.808, 23.901], [0.707, 6.271, 20.151], [8.396, 6.309, 22.513], [6.923, 9.807, 23.901], [2.207, 0.551, 16.588], [1.618, 0.921, 19.925], [4.543, 6.416, 18.636], [8.068, 8.057, 24.325], [5.628, 4.562, 24.273], [5.671, 2.811, 22.316], [5.713, 2.6, 20.146], [1.674, 9.806, 23.902], [9.875, 4.605, 20.612], [8.394, 5.756, 14.559], [1.673, 6.307, 23.903], [4.26, 8.059, 22.802], [7.508, 10.273, 17.078], [9.928, 3.223, 15.518], [1.673, 2.808, 23.901], [0.377, 1.061, 24.274], [7.482, 5.962, 19.625], [9.51, 4.558, 22.801], [9.509, 8.06, 22.801], [0.376, 8.063, 24.277], [0.422, 2.812, 22.317], [7.594, 3.372, 13.629], [9.679, 1.142, 20.646], [8.459, 7.91, 19.079], [5.717, 6.474, 20.255], [3.146, 9.808, 22.513], [-0.0, 10.237, 12.438], [5.268, 3.394, 16.378], [8.068, 1.057, 24.324], [1.899, 4.446, 20.428], [0.746, 2.691, 20.098], [4.704, 4.563, 20.59], [2.818, 8.055, 24.326], [3.145, 2.81, 22.512], [6.638, 0.775, 19.609], [8.395, 9.809, 22.513], [0.899, 2.235, 16.639], [2.819, 4.558, 24.326], [9.843, 7.945, 20.734], [9.509, 1.059, 22.8], [9.969, 2.846, 18.457], [8.73, 4.539, 18.894], [2.07, 6.131, 18.547], [4.258, 1.059, 22.8], [5.626, 1.063, 24.274], [0.424, 6.313, 22.318], [8.395, 2.81, 22.511], [5.626, 8.062, 24.276], [0.402, 9.922, 20.228], [0.423, 9.812, 22.317], [4.855, 3.167, 18.417], [8.427, 4.965, 16.982], [6.924, 6.307, 23.902], [5.674, 9.812, 22.318], [4.294, 8.006, 20.675], [1.72, 8.311, 19.739], [8.069, 4.557, 24.325], [3.248, 4.472, 18.88], [9.899, 6.39, 18.649], [5.918, 2.484, 12.125], [4.245, 9.498, 18.53], [9.917, 0.846, 16.605], [3.277, 7.935, 18.651], [2.4, 6.134, 16.111], [3.034, 0.86, 14.987], [7.93, 7.626, 17.253], [1.939, 2.376, 14.902], [6.296, 9.673, 13.337], [8.743, 1.801, 12.251], [8.208, 3.808, 15.327], [6.744, 8.353, 20.038], [0.604, 5.906, 16.163], [3.476, 4.677, 16.723], [2.694, 6.144, 14.334], [7.506, 3.134, 19.539], [6.482, 5.8, 13.428], [9.652, 8.566, 15.448], [4.757, 10.225, 14.072], [8.724, 10.14, 15.782], [8.452, 1.178, 18.558], [9.476, 9.693, 18.845], [2.182, 10.23, 13.711], [6.491, 7.926, 13.776], [7.741, 10.553, 14.216]]}, "run_times": ["melt and quench of 2 cells with the learned potential PET-MAD, 64 runs (170 atoms): 2,197 to 5,024 s each on 4 vCPUs (AMD EPYC, Intel Xeon).", "r²SCAN relaxation, 128 runs (170 atoms): 110 to 1,292 s each on 16 vCPUs (AMD EPYC, Intel Xeon).", "HSE06 single point, 4 runs (170 atoms): 473 to 808 s each on 16 vCPUs (AMD EPYC, Intel Xeon)."]}